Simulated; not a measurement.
{"material": "amorphous SiO₂/largely crystalline HfO₂ with an oxide layer of 75% Li and 25% V", "family": "dipole layers between amorphous silica and largely crystalline hafnia", "design": {"dopant": "V", "codopant": "Li", "share": 75}, "added_cations_1e14_per_cm2": {"Li": 5.44, "V": 1.81}, "method": "Learned potentials made this structure. NEP89 quenched the two films, and PET-MAD relaxed them, and then, with every mass set to 25 u, melted the middle of the stack at 5000 K, held it at 3200 K for 4.5 ps, cooled it to 1400 K in 9 ps and then to 100 K, and relaxed it. r²SCAN at 500 eV (PAW, Γ point, dipole correction) then relaxed it for up to 12 steps, towards 0.12 eV/Å. Atoms tagged 0 stayed where the potentials put them, and those tagged 2 moved as one body. The undoped stacks' and crystalline oxides' values were calculated beforehand in the DFT code, with the same PAW files. A threshold shift is the vacuum step of a blank, which is the same stack with a layer of HfO₂, less this stack's.", "check_against_measurements": "This method missed its check: for six elements, differences between mean shifts were 0.32 V off, where 0.25 was allowed and predicting no change gives 0.44. That supports a large change's direction, and not its size. The other quantities are unchecked. No measured shift was compared for Li. No measured shift was compared for V.", "limits": "There is no silicon channel, gate metal or fixed charge, and the layer was put at the interface by hand. The potentials have no explicit long-range electrostatics. PET-MAD's energies favour large dipoles more than r²SCAN's do, so it probably exaggerates differences between layers. The slab's free faces can set its gap. The melt's height is fixed by an assumed volume for each oxide, which the added thickness mostly repeats.", "note": "This is one small glass. Its step scatters from glass to glass by 0.6 to 1.2 V, depending on the layer, so only the mean of many is a prediction. A state's shares are as the DFT code divides it among the atoms, and another division would give other shares.", "zero_of_the_shifts": "The blank only adds HfO₂ to HfO₂, which should shift nothing, yet its vacuum step lies 0.26 ± 0.05 V from that of the stack with no layer, for an unknown cause. So the zero of these shifts is unsure by about that much, and those from the blank were mostly more negative than the measured ones.", "threshold_shift_of_all_cells_V": {"mean": -0.813, "standard_error": 0.087, "cells": 126, "mean_from_the_stack_with_no_layer": -0.547}, "r2SCAN": {"vacuum_step_hafnia_less_silica_eV": -1.013, "slab_gap_eV": 2.779, "highest_filled_state_shares": {"O": 0.96, "Si": 0.0, "Hf": 0.04, "V": 0.0, "Li": 0.0}, "lowest_empty_state_shares": {"O": 0.28, "Si": 0.01, "Hf": 0.02, "V": 0.68, "Li": 0.01}, "threshold_shift_V": -0.507, "largest_force_left_eV_per_angstrom": 0.113, "dopants": {"Li": {"effective_coordination_number": 2.84, "oxygen_bond_angstrom": 1.927, "share_of_its_oxygens_on_Si": 0.47, "share_of_its_oxygens_on_Hf": 0.67}, "V": {"effective_coordination_number": 3.92, "oxygen_bond_angstrom": 1.712, "share_of_its_oxygens_on_Si": 0.25, "share_of_its_oxygens_on_Hf": 0.62}}, "Si_O_Si_bridges": 45, "oxygens_on_one_Si": 7, "O_O_bonds": 0}, "structure_from_the_learned_potentials": {"cell_angstrom": [10.5, 10.5, 28.0], "elements": "O Si O Si O O O Si O O Si Si O O Si Si O Si O Si O O O O O O Si O O Si Si O Si O O O O O O O O O Si O Si Si Si Si O O O O O O O O Si Si O O O O Si Si O O Si O O O O Si O O Hf O Hf O O O O O O O Hf Hf O Hf O O O O O O O O O O O Hf O Hf O O O Hf Hf O Hf O Hf O O O O Hf O O O O O Hf Hf Hf O Hf O Hf O O O O O Hf Hf O Hf Hf Hf O Hf O Hf O O O O O O V Li Li O Li Li Li Li O V O", "tags": "1001101011100111000101100011100111001000000110010111100010001011001111101211211111111112221221112222222121112221222121212221111122212112222111221111111111111111", "positions_angstrom": [[1.679, 1.934, 18.891], [8.084, 5.656, 6.523], [2.458, 1.23, 7.719], [0.615, 1.613, 11.864], [4.139, 6.294, 9.907], [4.621, 7.228, 5.428], [2.567, 3.089, 9.745], [8.967, 0.831, 7.107], [2.851, 8.822, 14.576], [5.55, 8.596, 10.626], [3.026, 3.36, 11.258], [7.81, 8.662, 6.724], [7.625, 8.585, 8.358], [8.313, 7.198, 10.4], [3.159, 6.432, 11.22], [6.535, 9.128, 9.425], [8.011, 5.58, 8.151], [2.859, 3.557, 5.69], [8.404, 7.239, 6.196], [8.004, 5.027, 14.486], [5.014, 1.647, 7.166], [5.207, 10.331, 15.929], [9.862, 2.654, 11.722], [6.356, 9.006, 6.092], [0.539, 3.223, 7.888], [4.599, 8.04, 7.891], [5.965, 2.234, 11.18], [9.031, 4.718, 10.401], [3.656, 7.218, 12.532], [5.016, 5.669, 5.842], [3.93, 6.607, 8.318], [6.081, 0.773, 11.808], [1.238, 7.389, 9.154], [2.865, 4.899, 11.703], [9.648, 1.973, 6.159], [4.716, 5.544, 7.42], [0.897, 0.889, 10.412], [10.43, 6.488, 8.875], [6.643, 5.344, 5.758], [5.637, 10.237, 8.681], [2.336, 6.854, 8.075], [2.965, 3.714, 7.302], [6.07, 1.26, 8.313], [7.223, 3.134, 11.638], [4.134, 8.303, 13.683], [10.417, 3.417, 6.369], [4.815, 8.59, 6.362], [8.649, 8.483, 11.384], [9.85, 0.458, 8.402], [9.89, 9.418, 10.861], [7.57, 9.763, 10.518], [2.028, 2.458, 12.19], [1.799, 7.122, 10.662], [3.967, 4.629, 5.095], [7.546, 1.38, 7.666], [0.984, 8.976, 8.967], [6.157, 9.611, 11.848], [3.644, 0.997, 6.577], [3.87, 9.921, 6.147], [9.304, 4.615, 6.138], [4.567, 2.975, 11.644], [1.226, 3.705, 5.386], [8.944, 6.027, 9.442], [8.712, 3.79, 11.682], [8.76, 9.914, 6.32], [3.258, 1.998, 5.33], [0.112, 10.19, 9.624], [8.396, 9.981, 15.072], [5.933, 2.239, 9.568], [8.68, 4.658, 13.055], [9.698, 7.577, 12.493], [2.073, 2.758, 8.254], [3.022, 4.878, 17.867], [3.214, 9.071, 21.083], [1.896, 4.988, 16.017], [6.188, 2.234, 16.893], [1.462, 7.957, 21.369], [8.74, 5.622, 18.188], [7.738, 10.442, 17.94], [4.906, 9.494, 12.923], [8.47, 4.043, 15.65], [1.276, 6.735, 17.042], [5.866, 5.207, 17.65], [0.756, 5.816, 14.38], [3.423, 0.933, 18.895], [3.11, 6.626, 18.669], [3.766, 7.462, 16.882], [10.213, 0.044, 22.471], [8.461, 4.142, 22.898], [4.96, 4.141, 22.905], [0.999, 0.122, 16.186], [8.464, 1.336, 22.846], [1.464, 9.396, 22.895], [5.297, 7.686, 14.63], [4.884, 2.418, 19.265], [1.497, 7.621, 19.334], [10.212, 9.072, 21.082], [8.461, 9.394, 22.897], [4.962, 6.584, 22.848], [3.214, 5.291, 22.474], [10.209, 1.294, 20.887], [3.214, 0.041, 22.474], [1.459, 6.586, 22.84], [8.182, 2.768, 19.12], [1.458, 1.337, 22.844], [9.265, 10.306, 16.695], [10.157, 7.106, 18.601], [9.678, 1.798, 16.94], [6.712, 0.042, 22.474], [3.215, 3.822, 21.083], [8.46, 2.706, 21.372], [6.389, 5.078, 14.504], [6.708, 3.823, 21.084], [3.214, 1.295, 20.892], [4.963, 9.393, 22.901], [9.031, 3.695, 17.489], [6.707, 6.545, 20.892], [5.234, 10.383, 18.902], [6.71, 9.073, 21.082], [10.299, 8.721, 17.461], [10.212, 6.544, 20.887], [8.461, 7.957, 21.371], [6.711, 5.291, 22.476], [1.786, 8.723, 16.418], [4.97, 7.565, 19.197], [5.065, 9.008, 17.472], [8.422, 7.864, 19.283], [5.28, 6.118, 15.884], [1.465, 4.144, 22.897], [3.213, 6.545, 20.89], [4.966, 1.336, 22.85], [3.718, 5.151, 15.181], [8.463, 6.583, 22.841], [1.2, 2.033, 16.925], [6.895, 6.561, 18.712], [10.213, 3.82, 21.082], [4.962, 7.955, 21.372], [1.464, 2.706, 21.37], [10.213, 5.292, 22.47], [4.596, 2.223, 14.5], [6.729, 1.379, 18.771], [6.526, 7.66, 17.048], [4.961, 2.705, 21.374], [6.711, 1.297, 20.89], [0.283, 8.393, 14.837], [0.375, 0.629, 13.073], [3.002, 9.665, 17.827], [0.46, 4.036, 17.362], [8.562, 6.568, 14.812], [10.124, 7.053, 14.075], [4.623, 3.811, 18.019], [4.857, 4.048, 13.892], [7.496, 8.854, 12.609], [9.143, 0.095, 13.549], [2.633, 2.206, 14.008], [7.195, 8.596, 14.57], [1.274, 9.748, 13.803], [3.477, 1.752, 16.96], [4.926, 1.526, 15.966], [1.762, 3.102, 15.347]]}, "structure_after_r2SCAN": {"cell_angstrom": [10.5, 10.5, 28.0], "elements": "O Si O Si O O O Si O O Si Si O O Si Si O Si O Si O O O O O O Si O O Si Si O Si O O O O O O O O O Si O Si Si Si Si O O O O O O O O Si Si O O O O Si Si O O Si O O O O Si O O Hf O Hf O O O O O O O Hf Hf O Hf O O O O O O O O O O O Hf O Hf O O O Hf Hf O Hf O Hf O O O O Hf O O O O O Hf Hf Hf O Hf O Hf O O O O O Hf Hf O Hf Hf Hf O Hf O Hf O O O O O O V Li Li O Li Li Li Li O V O", "tags": "1001101011100111000101100011100111001000000110010111100010001011001111101211211111111112221221112222222121112221222121212221111122212112222111221111111111111111", "positions_angstrom": [[1.802, 1.72, 18.774], [8.084, 5.656, 6.523], [2.458, 1.23, 7.719], [0.663, 1.554, 11.856], [4.144, 6.26, 9.889], [4.621, 7.228, 5.428], [2.59, 3.059, 9.736], [8.967, 0.831, 7.107], [2.922, 8.681, 14.538], [5.565, 8.57, 10.605], [3.042, 3.332, 11.248], [7.81, 8.662, 6.724], [7.625, 8.585, 8.358], [8.304, 7.156, 10.382], [3.16, 6.392, 11.192], [6.541, 9.133, 9.423], [8.011, 5.58, 8.151], [2.859, 3.557, 5.69], [8.404, 7.239, 6.196], [8.099, 4.88, 14.421], [5.014, 1.647, 7.166], [5.323, 10.094, 15.823], [9.894, 2.566, 11.681], [6.356, 9.006, 6.092], [0.539, 3.223, 7.888], [4.599, 8.04, 7.891], [5.982, 2.205, 11.177], [9.059, 4.651, 10.344], [3.7, 7.154, 12.487], [5.016, 5.669, 5.842], [3.93, 6.607, 8.318], [6.062, 0.736, 11.792], [1.239, 7.389, 9.151], [2.835, 4.867, 11.661], [9.648, 1.973, 6.159], [4.716, 5.544, 7.42], [0.931, 0.848, 10.399], [10.43, 6.488, 8.875], [6.643, 5.344, 5.758], [5.637, 10.237, 8.681], [2.336, 6.854, 8.075], [2.965, 3.714, 7.302], [6.07, 1.26, 8.313], [7.268, 3.069, 11.628], [4.209, 8.192, 13.648], [10.417, 3.417, 6.369], [4.815, 8.59, 6.362], [8.666, 8.429, 11.371], [9.85, 0.458, 8.402], [9.883, 9.392, 10.843], [7.577, 9.757, 10.519], [2.071, 2.4, 12.171], [1.809, 7.115, 10.652], [3.967, 4.629, 5.095], [7.546, 1.38, 7.666], [0.984, 8.976, 8.967], [6.182, 9.572, 11.835], [3.644, 0.997, 6.577], [3.87, 9.921, 6.147], [9.304, 4.615, 6.138], [4.592, 2.97, 11.645], [1.226, 3.705, 5.386], [8.954, 5.996, 9.436], [8.761, 3.715, 11.625], [8.76, 9.914, 6.32], [3.258, 1.998, 5.33], [0.11, 10.178, 9.617], [8.507, 9.809, 14.999], [5.929, 2.233, 9.569], [8.786, 4.599, 12.979], [9.718, 7.504, 12.436], [2.073, 2.758, 8.254], [3.138, 4.628, 17.698], [3.334, 8.782, 20.96], [1.978, 4.766, 15.856], [6.324, 1.998, 16.78], [1.582, 7.668, 21.245], [8.842, 5.37, 18.064], [7.826, 10.175, 17.84], [4.954, 9.423, 12.924], [8.568, 3.838, 15.529], [1.375, 6.485, 16.911], [5.965, 4.972, 17.52], [0.824, 5.631, 14.228], [3.538, 0.708, 18.773], [3.231, 6.349, 18.554], [3.865, 7.242, 16.793], [10.333, -0.245, 22.348], [8.581, 3.852, 22.774], [5.08, 3.852, 22.781], [1.105, -0.1, 16.108], [8.584, 1.046, 22.723], [1.584, 9.106, 22.772], [5.373, 7.518, 14.547], [5.001, 2.175, 19.139], [1.62, 7.352, 19.204], [10.332, 8.782, 20.959], [8.581, 9.104, 22.774], [5.082, 6.295, 22.724], [3.334, 5.002, 22.35], [10.329, 1.005, 20.763], [3.334, -0.249, 22.351], [1.579, 6.296, 22.717], [8.298, 2.507, 19.008], [1.578, 1.048, 22.72], [9.378, 10.08, 16.622], [10.271, 6.842, 18.478], [9.771, 1.57, 16.834], [6.832, -0.247, 22.35], [3.335, 3.532, 20.959], [8.58, 2.417, 21.248], [6.487, 4.921, 14.413], [6.828, 3.533, 20.96], [3.334, 1.005, 20.768], [5.083, 9.103, 22.777], [9.119, 3.454, 17.368], [6.827, 6.256, 20.768], [5.338, 10.144, 18.82], [6.83, 8.784, 20.958], [10.416, 8.486, 17.384], [10.332, 6.254, 20.764], [8.581, 7.668, 21.248], [6.831, 5.001, 22.352], [1.882, 8.505, 16.363], [5.082, 7.312, 19.084], [5.179, 8.786, 17.384], [8.539, 7.597, 19.159], [5.344, 5.923, 15.78], [1.585, 3.854, 22.774], [3.333, 6.255, 20.766], [5.086, 1.046, 22.726], [3.798, 4.967, 15.027], [8.584, 6.293, 22.718], [1.295, 1.82, 16.816], [7.009, 6.316, 18.582], [10.333, 3.53, 20.959], [5.082, 7.665, 21.249], [1.584, 2.416, 21.246], [10.333, 5.002, 22.347], [4.738, 2.014, 14.395], [6.842, 1.13, 18.659], [6.626, 7.43, 16.935], [5.081, 2.415, 21.251], [6.831, 1.007, 20.766], [0.357, 8.194, 14.767], [0.452, 0.551, 13.059], [3.124, 9.443, 17.731], [0.541, 3.814, 17.216], [8.671, 6.408, 14.787], [10.196, 6.884, 13.979], [4.735, 3.554, 17.862], [4.965, 3.861, 13.802], [7.516, 8.792, 12.581], [9.188, 0.064, 13.508], [2.78, 1.962, 13.927], [7.255, 8.471, 14.527], [1.314, 9.6, 13.76], [3.611, 1.517, 16.829], [5.062, 1.293, 15.853], [1.889, 2.87, 15.238]]}, "run_times": ["melt and quench of 2 cells with the learned potential PET-MAD, 64 runs (160 atoms): 2,052 to 5,844 s each on 4 vCPUs (AMD EPYC, Intel Xeon).", "r²SCAN relaxation, 127 runs (160 atoms): 99 to 671 s each on 16 vCPUs (AMD EPYC, Intel Xeon).", "HSE06 single point, 4 runs (160 atoms): 463 to 882 s each on 16 vCPUs (AMD EPYC, Intel Xeon)."]}